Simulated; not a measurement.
{"subject": "A step of wet etching: the Si–O bond of Si(OH)₃–OC(O)CH₃, attacked in water by H₃O⁺ (hydrolysis), with 3 further water molecules", "context": "The cluster is a free molecule that stands for one site of deposited SiO₂, with no lattice to hold it. The etchant is met in acid baths. Clusters and etchants are crossed systematically, so this needn't be a workable etch, and one step's rate isn't a film's etch rate.", "cluster_smiles": "CC(=O)[O:2][Si:1](O)(O)O", "etchant_smiles": "[OH3+:3]", "numbered_atoms": "1 is the centre, 2 leaves it, and 3 or an atom like it attacks. Protons on N, O, S and halogens are free to move, so the names are of the starting forms.", "total_charge": 1, "method": {"search": "A learned potential (OrbMol-v2), with a correction for the solvent that we fitted to DFT, searched at random for the complexes, intermediates and saddles, with protons passing directly or by way of the other molecules. It kept only paths on which the named etchant breaks the named bond, though a water may bind the centre too, and which leave the cluster's other bonds whole. So an attack by another of the molecules, on another bond or on a capping group may be faster. Most of that search ran on a quicker network that we taught to copy the potential, which then refined the lowest. All structures are closed shells, so no path by way of radicals, or of the solid's own electrons and holes, was searched.", "structures_and_vibrations": "B3LYP-D4 in PySCF, in a C-PCM continuum of water with SMD's radii (but at least 2 Å for metals), then converged the lowest candidates, followed each saddle downhill to both its ends by relaxations in short steps, and gave the vibrations, by differences of its forces. Its basis is def2-SVP on H to F, and def2-TZVP on heavier atoms without the main groups' f functions, with diffuse functions on N, chalcogens and halogens. Every structure, vibration and energy here is from DFT or beyond. ", "energies": "Final energies are single points by PySCF, in the def2-TZVPD basis with density fitting, in SMD's continuum of water at 25 °C, with SMD18's radii for Br and I and at least 2 Å for each metal. Elements past Kr have def2's scalar-relativistic core potentials, and there is no other relativity, no spin–orbit coupling and no counterpoise correction. The second continuum is C-PCM, with 1.2 times the van der Waals radii (1.32 Å for H, and at least 2.4 Å for metals) and no surface tensions. The values in a vacuum are on the same structures. There most ions with two or more negative charges don't bind their last electrons, which only the basis holds in. CCSD(T) is a composite estimate of its basis limit in a vacuum, with ωB97M-V's solvation energy added: Hartree–Fock in quadruple zeta, MP2's correlation extrapolated from triple and quadruple zeta (both by PySCF), and Psi4's DLPNO-CCSD(T) less its local MP2 in triple zeta, with its normal cut-offs, but for a tight one on pairs and looser ones on triples. The bases are jun-cc-pV(n+d)Z for H, B to F and Al to Cl, cc-pwCVnZ for the d block, and aug-cc-pwCVnZ less its highest diffuse shell for the heavier p block, with core potentials from Cu on. The d block's outer cores and the heavier p block's d shells are correlated, and other cores are frozen. On 14 small reactions of ours, the local approximation was 0.014 eV (0.6% of their mean size) from canonical CCSD(T) on average, and at most 0.04 eV (3%), and bound every complex a little too weakly.", "charges_and_bond_orders": "Charges, Wiberg's bond orders (both in intrinsic atomic orbitals) and frontier levels are ωB97M-V's in SMD. Atoms are numbered by their lines in that point's own structure, and angles are in degrees.", "free_energies": "A free energy adds to each method's energy the zero-point and thermal terms of a rigid rotor and harmonic oscillator, with Grimme's free-rotor entropy for soft modes, at 1 mol/L. Each state is the lowest arrangement that was found for it, with no symmetry number or entropy of conformers, so values are for one bond. Changes of conformer and of hydrogen bonds, the moves of protons away from an intermediate's centre or within the reactants' and products' complexes, and a metal's uptake of water are all taken to be fast.", "barriers_and_rates": "The barrier is the largest rise in free energy along the path, from the separate reactants, their complex, or any intermediate that is reached before that rise's top. B3LYP-D4, with estimated thermal terms, judges which minima off the path are so reached. But where such a minimum seemed deep enough to raise the barrier, and its way in lay within about 30 kJ/mol of that top, ωB97M-V at 25 °C settles it for all methods. Every method's barrier is along the path that is lowest by ωB97M-V, which needn't be its own lowest. Rates are Eyring's, with no tunnelling or recrossing. The continuum is that of pure water at 25 °C at every temperature, which is a rough stand-in for a hot or concentrated bath, and its own entropy is counted in the energy. Bringing molecules together costs a gas's entropy here, so a barrier from the separate reactants probably grows too fast with temperature, by roughly 15 kJ/mol in 100 K, and these rates give no reliable activation energy."}, "known_errors": "These calculations missed their check against measurements, in every method. On 31 measured rates of molecules in water, ωB97M-V's barriers are 13 kJ/mol (17%) off on average, which is over a hundredfold in rate. It orders 49 of 53 clearly different pairs of molecules' rates rightly, but its differences are about as far off as the measured ones are large. Against 19 etch rates of Si, Ge and their compounds, each taken as one site's barrier, it's 27 kJ/mol (30%) off, and orders only 16 of 21 clear pairs rightly, so it doesn't predict selectivities. Its 22 activation energies are 30 kJ/mol (51%) too low on average. No molecule tested an oxidation, fluoride's attack on Si, or any bond of Si or Ge but Si–O, and nothing tested HfO₂, ZrO₂, a low-k film or any III–V compound but AlN. For Si–O bonds, ωB97M-V's barriers are 13 kJ/mol (19%) too high on average for four methylsiloxanes with H₃O⁺ and OH⁻, but 30 (30%) too low against six etch rates of silica. H₃O⁺ has to stay beside the bond, and one of its own few waters attacks, so its barrier is probably higher than in a bath. Water's own path also runs in such a bath, so a barrier above water's doesn't mean that this etchant slows the step. In our own tests, three new searches in place of the one, with an earlier and less thorough way of following them up, moved 102 barriers by 4 kJ/mol (6%) on average, 13 of them by over 10, and by at most 26. Converging and vibrating the structures again in a triple-zeta basis on every atom moved 21 smaller cases' barriers by 1.2 kJ/mol (1.4%) on average, and by at most 4. The forces leave out the grid's response. Adding it, on a finer grid, moved 34 structures' free energies by 0.3 kJ/mol on average (0.4% of a typical barrier), and by at most 3.", "separate_reactants": {"about": "The zero of every level is the cluster alone at 1 mol/L, and the etchant together with its waters at 1 mol/L, each in the continuum.", "cluster": {"centre": "Si5", "centre's_charge": 1.97, "centre's_neighbours": [{"atoms": "Si5–O4", "group": "O(C), which leaves", "length_ang": 1.675, "bond_order": 0.62, "charge": -0.71, "hydrogen_bonds_accepted": 0}, {"atoms": "Si5–O6", "group": "OH", "length_ang": 1.623, "bond_order": 0.77, "charge": -0.91, "hydrogen_bonds_accepted": 0, "angle_from_the_leaving_atom": 105}, {"atoms": "Si5–O7", "group": "OH", "length_ang": 1.622, "bond_order": 0.77, "charge": -0.91, "hydrogen_bonds_accepted": 0, "angle_from_the_leaving_atom": 107}, {"atoms": "Si5–O8", "group": "OH", "length_ang": 1.627, "bond_order": 0.77, "charge": -0.91, "hydrogen_bonds_accepted": 0, "angle_from_the_leaving_atom": 111}], "highest_filled_eV": -10.875, "lowest_empty_eV": 0.649}, "etchant_with_its_waters": {"molecules": "H₃O⁺ + 3 H₂O", "highest_filled_eV": -12.24, "imaginary_modes_counted_as_real_per_cm": ["30i"]}}, "mechanism": "associative: the centre takes a new group, and the bond breaks afterwards", "lowest_path_found": [{"point": "the reactants' complex", "molecules": "SiC₂H₆O₅ + H₃O⁺ + 3 H₂O", "energy_without_thermal_terms_by_ωB97M-V_kJ_per_mol": -43.0, "centre": "Si5", "centre's_charge": 1.95, "centre's_neighbours": [{"atoms": "Si5–O4", "group": "O(C), which leaves", "length_ang": 1.7, "bond_order": 0.58, "charge": -0.69, "hydrogen_bonds_accepted": 1}, {"atoms": "Si5–O6", "group": "OH", "length_ang": 1.625, "bond_order": 0.77, "charge": -0.91, "hydrogen_bonds_accepted": 0, "angle_from_the_leaving_atom": 110}, {"atoms": "Si5–O7", "group": "OH", "length_ang": 1.619, "bond_order": 0.79, "charge": -0.93, "hydrogen_bonds_accepted": 0, "angle_from_the_leaving_atom": 108}, {"atoms": "Si5–O8", "group": "OH", "length_ang": 1.615, "bond_order": 0.79, "charge": -0.93, "hydrogen_bonds_accepted": 0, "angle_from_the_leaving_atom": 105}], "imaginary_modes_counted_as_real_per_cm": ["6i"]}, {"point": "saddle 1", "what": "Between the two ends of its descents, Si5–O11 forms.", "unstable_mode_per_cm": "156i", "that_mode_mostly_changes": ["Si5–O11"], "free_energy_at_25_C_kJ_per_mol": {"ωB97M-V": 59.9, "PBE0-D3(BJ)": 60.3, "r²SCAN-D4": 56.2, "LC-ωPBE-D3(BJ)": 65.6, "ωB97M-V in C-PCM": 63.6}, "energy_without_thermal_terms_by_ωB97M-V_kJ_per_mol": -18.8, "centre": "Si5", "centre's_charge": 1.92, "centre's_neighbours": [{"atoms": "Si5–O4", "group": "O(C), which leaves", "length_ang": 1.725, "bond_order": 0.57, "charge": -0.67, "hydrogen_bonds_accepted": 0}, {"atoms": "Si5–O6", "group": "OH", "length_ang": 1.628, "bond_order": 0.78, "charge": -0.9, "hydrogen_bonds_accepted": 0, "angle_from_the_leaving_atom": 95}, {"atoms": "Si5–O7", "group": "OH", "length_ang": 1.661, "bond_order": 0.69, "charge": -0.86, "hydrogen_bonds_accepted": 1, "angle_from_the_leaving_atom": 99}, {"atoms": "Si5–O8", "group": "OH", "length_ang": 1.633, "bond_order": 0.76, "charge": -0.91, "hydrogen_bonds_accepted": 0, "angle_from_the_leaving_atom": 104}, {"atoms": "Si5–O11", "group": "OH₂", "length_ang": 2.336, "bond_order": 0.19, "charge": -0.74, "hydrogen_bonds_accepted": 0, "angle_from_the_leaving_atom": 177}]}, {"point": "intermediate 1", "what": "an adduct", "molecules": "SiC₂H₉O₆⁺ + 3 H₂O", "free_energy_at_25_C_kJ_per_mol": {"ωB97M-V": 47.2, "PBE0-D3(BJ)": 46.2, "r²SCAN-D4": 41.4, "LC-ωPBE-D3(BJ)": 50.0, "ωB97M-V in C-PCM": 44.2}, "energy_without_thermal_terms_by_ωB97M-V_kJ_per_mol": -32.1, "centre": "Si5", "centre's_charge": 1.9, "centre's_neighbours": [{"atoms": "Si5–O4", "group": "O(C), which leaves", "length_ang": 1.948, "bond_order": 0.38, "charge": -0.57, "hydrogen_bonds_accepted": 0}, {"atoms": "Si5–O6", "group": "OH", "length_ang": 1.658, "bond_order": 0.7, "charge": -0.88, "hydrogen_bonds_accepted": 1, "angle_from_the_leaving_atom": 88}, {"atoms": "Si5–O7", "group": "OH", "length_ang": 1.645, "bond_order": 0.74, "charge": -0.91, "hydrogen_bonds_accepted": 0, "angle_from_the_leaving_atom": 89}, {"atoms": "Si5–O8", "group": "OH", "length_ang": 1.644, "bond_order": 0.74, "charge": -0.91, "hydrogen_bonds_accepted": 0, "angle_from_the_leaving_atom": 89}, {"atoms": "Si5–O10", "group": "OH₂", "length_ang": 1.81, "bond_order": 0.46, "charge": -0.71, "hydrogen_bonds_accepted": 0, "angle_from_the_leaving_atom": 176}]}, {"point": "saddle 2", "what": "Between the two ends of its descents, Si5–O4 breaks and H23 moves from O10 to O12.", "unstable_mode_per_cm": "138i", "that_mode_mostly_changes": ["O4–Si5"], "free_energy_at_25_C_kJ_per_mol": {"ωB97M-V": 50.2, "PBE0-D3(BJ)": 49.4, "r²SCAN-D4": 44.3, "LC-ωPBE-D3(BJ)": 54.6, "ωB97M-V in C-PCM": 47.7}, "energy_without_thermal_terms_by_ωB97M-V_kJ_per_mol": -24.3, "centre": "Si5", "centre's_charge": 1.92, "centre's_neighbours": [{"atoms": "Si5–O4", "group": "O(C), which leaves", "length_ang": 2.288, "bond_order": 0.22, "charge": -0.57, "hydrogen_bonds_accepted": 0}, {"atoms": "Si5–O6", "group": "OH", "length_ang": 1.642, "bond_order": 0.73, "charge": -0.89, "hydrogen_bonds_accepted": 1, "angle_from_the_leaving_atom": 84}, {"atoms": "Si5–O7", "group": "OH", "length_ang": 1.63, "bond_order": 0.77, "charge": -0.9, "hydrogen_bonds_accepted": 0, "angle_from_the_leaving_atom": 83}, {"atoms": "Si5–O8", "group": "OH", "length_ang": 1.629, "bond_order": 0.77, "charge": -0.9, "hydrogen_bonds_accepted": 0, "angle_from_the_leaving_atom": 83}, {"atoms": "Si5–O10", "group": "OH₂", "length_ang": 1.751, "bond_order": 0.52, "charge": -0.72, "hydrogen_bonds_accepted": 0, "angle_from_the_leaving_atom": 176}], "other_changing_bonds": [{"atoms": "O10–H23", "length_ang": 1.046, "bond_order": 0.61}, {"atoms": "O12–H23", "length_ang": 1.483, "bond_order": 0.21}]}, {"point": "the products' complex", "molecules": "SiH₄O₄ + C₂H₄O₂ + H₃O⁺ + 2 H₂O", "energy_without_thermal_terms_by_ωB97M-V_kJ_per_mol": -55.4, "centre": "Si5", "centre's_charge": 1.97, "centre's_neighbours": [{"atoms": "Si5–O4", "group": "OH(C), which leaves", "length_ang": 3.75, "bond_order": 0, "charge": -0.54, "hydrogen_bonds_accepted": 1}, {"atoms": "Si5–O6", "group": "OH", "length_ang": 1.651, "bond_order": 0.69, "charge": -0.88, "hydrogen_bonds_accepted": 1}, {"atoms": "Si5–O7", "group": "OH", "length_ang": 1.628, "bond_order": 0.77, "charge": -0.91, "hydrogen_bonds_accepted": 0}, {"atoms": "Si5–O8", "group": "OH", "length_ang": 1.62, "bond_order": 0.79, "charge": -0.93, "hydrogen_bonds_accepted": 0}, {"atoms": "Si5–O10", "group": "OH", "length_ang": 1.639, "bond_order": 0.72, "charge": -0.89, "hydrogen_bonds_accepted": 1}]}], "barrier": {"range_over_the_methods_kJ_per_mol": 9.4, "that_range_as_percent_of_ωB97M-V's_barrier": 16, "by_ωB97M-V_it_runs": "from the separate reactants to saddle 1", "its_parts_by_ωB97M-V_kJ_per_mol": {"energy_in_a_vacuum": -54.0, "the_continuum": 35.2, "zero_point_energy": 17.7, "thermal_enthalpy": -6.4, "minus_T_times_entropy": 67.3}, "the_same_rise_by_the_structures'_B3LYP-D4_kJ_per_mol": 61.8}, "rates": [{"celsius": 25, "barrier_by_ωB97M-V_kJ_per_mol": 59.9, "log10_of_the_rate_per_second_with_1_mol_per_L_of_etchant": {"ωB97M-V": 2.3, "PBE0-D3(BJ)": 2.2, "r²SCAN-D4": 2.9, "LC-ωPBE-D3(BJ)": 1.3, "ωB97M-V in C-PCM": 1.7}, "log10_of_the_dilute_rate_constant_from_the_separate_reactants_by_ωB97M-V_L_per_mol_s": 2.3}, {"celsius": 80, "barrier_by_ωB97M-V_kJ_per_mol": 71.9, "log10_of_the_rate_per_second_with_1_mol_per_L_of_etchant": {"ωB97M-V": 2.2, "PBE0-D3(BJ)": 2.2, "r²SCAN-D4": 2.8, "LC-ωPBE-D3(BJ)": 1.4, "ωB97M-V in C-PCM": 1.7}}, {"celsius": 160, "barrier_by_ωB97M-V_kJ_per_mol": 89.3, "log10_of_the_rate_per_second_with_1_mol_per_L_of_etchant": {"ωB97M-V": 2.2, "PBE0-D3(BJ)": 2.1, "r²SCAN-D4": 2.6, "LC-ωPBE-D3(BJ)": 1.5, "ωB97M-V in C-PCM": 1.7}}], "net_reaction": {"about": "That bond's reaction with the neutral reagent, between separate molecules in the continuum with no explicit water, each at 1 mol/L but for water, which is pure. Against eight measured equilibria, ωB97M-V's net reactions are 28 kJ/mol (109%) too favourable for the four in which HF replaces a borate's OH, and 6 (47%) off on average for the rest.", "smiles": "CC(=O)O[Si](O)(O)O + O >> CC(=O)O + O[Si](O)(O)O", "free_energy_at_25_C_kJ_per_mol": {"ωB97M-V": -23.3, "PBE0-D3(BJ)": -24.9, "LC-ωPBE-D3(BJ)": -24.1, "CCSD(T)": -22.6, "ωB97M-V in C-PCM": -23.3}, "energy_without_thermal_terms_by_ωB97M-V_kJ_per_mol": -10.1}, "other_saddles_or_held_points": {"about": "These are the structures' own B3LYP-D4 energies, with no thermal terms, above the reactants' complex. None is on the paths above.", "list": [{"between": ["intermediate 1", "an adduct"], "is_a_saddle": true, "energy_kJ_per_mol": 39.0, "changing_bonds_ang": ["O–H 1.26", "O–H 1.16"]}, {"between": ["the reactants' complex", "an adduct"], "is_a_saddle": true, "energy_kJ_per_mol": 65.9, "changing_bonds_ang": ["Si–O 2.33", "O–H 1.27", "O–H 1.15"]}]}, "starts_in_the_search": 9811, "series": ["Si(OH)₃ bound to a precursor's leftover group, in which what changes is the group that leaves", "Si(OH)₃–OC(O)CH₃ with each etchant"], "structures_ang": {"the separate cluster": ["C -2.534 -0.307 -0.201", "C -1.200 0.358 -0.082", "O -1.012 1.557 0.022", "O -0.172 -0.512 -0.095", "Si 1.450 -0.107 0.027", "O 1.809 0.582 -1.398", "O 2.284 -1.489 0.184", "O 1.727 0.811 1.341", "H -3.338 0.437 -0.191", "H -2.565 -0.892 -1.133", "H -2.659 -1.015 0.633", "H 2.705 0.912 -1.568", "H 2.269 -1.978 1.021", "H 1.236 1.642 1.439"], "the reactants' complex": ["C 2.067 0.826 -2.401", "C 0.730 1.329 -1.959", "O 0.330 2.473 -2.075", "O -0.042 0.380 -1.386", "Si -1.565 0.678 -0.692", "O -2.558 1.366 -1.777", "O -1.355 1.615 0.612", "O -2.187 -0.780 -0.386", "O 0.712 -1.385 1.915", "O 0.998 1.218 1.932", "O 1.156 -2.037 -0.496", "O -1.866 -1.770 2.139", "H 2.632 0.493 -1.516", "H 1.935 -0.050 -3.054", "H 2.619 1.616 -2.922", "H -2.288 2.211 -2.169", "H -0.520 1.534 1.135", "H -2.114 -1.162 0.522", "H 0.908 -1.688 0.939", "H -0.274 -1.544 2.075", "H 0.864 -0.385 1.954", "H 1.761 1.528 1.415", "H 1.100 1.617 2.813", "H 0.664 -2.834 -0.753", "H 0.736 -1.299 -0.984", "H -2.128 -2.694 2.286", "H -2.316 -1.257 2.831"], "saddle 1": ["C -2.772 1.360 2.600", "C -1.899 0.608 1.644", "O -1.358 -0.465 1.913", "O -1.765 1.194 0.466", "Si -0.818 0.716 -0.894", "O -1.726 1.508 -1.989", "O 0.639 1.384 -0.461", "O -0.871 -0.916 -0.842", "O 2.469 -0.431 0.081", "O 2.216 -1.861 -2.078", "O 0.424 0.168 -2.796", "O 1.232 -1.564 1.971", "H -3.765 1.505 2.145", "H -2.864 0.822 3.550", "H -2.342 2.360 2.768", "H -1.472 1.428 -2.920", "H 0.612 2.054 0.242", "H -1.064 -1.261 0.049", "H 1.608 -1.387 2.848", "H 1.857 0.337 -0.143", "H 2.007 -0.921 0.879", "H 3.013 -1.991 -2.617", "H 2.437 -1.047 -0.725", "H 0.995 0.890 -3.101", "H 1.037 -0.581 -2.616", "H 0.335 -1.163 1.981", "H 1.836 -2.746 -1.953"], "intermediate 1": ["C -2.029 1.359 -3.681", "C -1.559 0.932 -2.336", "O -2.307 1.205 -1.318", "O -0.455 0.338 -2.214", "Si 0.547 -0.341 -0.688", "O -0.693 0.168 0.288", "O 1.755 0.712 -1.058", "O 0.465 -1.843 -1.350", "O -0.394 -0.032 2.942", "O 1.560 -1.006 0.657", "O 2.284 0.692 2.529", "O 0.393 -2.617 2.292", "H -1.899 0.531 -4.392", "H -1.385 2.189 -4.015", "H -3.073 1.692 -3.650", "H -1.829 0.860 -0.480", "H 1.587 1.339 -1.775", "H -0.079 -1.942 -2.144", "H -0.973 0.454 3.549", "H 0.504 0.350 3.046", "H -0.633 0.106 1.282", "H 1.132 -1.739 1.226", "H 1.936 -0.339 1.312", "H 3.015 0.409 3.103", "H 2.510 1.593 2.247", "H -0.094 -1.879 2.721", "H -0.289 -3.191 1.908"], "saddle 2": ["C -1.967 1.352 -3.926", "C -1.457 0.937 -2.585", "O -2.088 1.453 -1.558", "O -0.500 0.159 -2.442", "Si 0.527 -0.599 -0.543", "O -0.655 0.251 0.216", "O 1.802 0.229 -1.132", "O 0.128 -2.059 -1.145", "O -0.395 0.375 2.877", "O 1.396 -1.236 0.838", "O 2.405 0.528 2.432", "O -0.086 -2.362 2.532", "H -3.042 1.125 -3.993", "H -1.416 0.841 -4.723", "H -1.854 2.443 -4.026", "H -1.657 1.099 -0.718", "H 1.655 0.775 -1.919", "H -0.440 -2.077 -1.930", "H 0.552 0.614 2.966", "H -0.892 1.019 3.405", "H -0.627 0.347 1.211", "H 1.898 -0.559 1.411", "H 0.839 -1.809 1.513", "H 3.085 0.213 3.051", "H 2.781 1.321 2.015", "H -0.364 -1.516 2.948", "H 0.373 -2.863 3.225"], "the products' complex": ["C 0.123 1.683 3.494", "C 0.715 1.087 2.255", "O 1.751 1.481 1.728", "O 0.008 0.072 1.765", "Si 1.675 -0.149 -1.587", "O 0.398 0.491 -2.414", "O 2.571 -0.929 -2.700", "O 2.580 0.942 -0.802", "O -2.012 -0.329 -1.752", "O 0.994 -1.099 -0.438", "O -1.118 -2.705 -1.100", "O -2.515 0.680 0.514", "H 0.707 2.551 3.819", "H 0.107 0.919 4.287", "H -0.920 1.974 3.297", "H 0.534 0.982 -3.240", "H 3.454 -1.250 -2.461", "H 2.313 1.165 0.127", "H -1.141 0.066 -2.070", "H -2.236 0.121 -0.837", "H -1.796 -1.294 -1.545", "H 0.302 -1.765 -0.679", "H 0.438 -0.345 0.961", "H -1.021 -3.368 -1.804", "H -1.558 -3.163 -0.364", "H -1.713 0.537 1.058", "H -2.640 1.643 0.486"]}, "run_times": ["search by a learned potential (OrbMol-v2) plus a model of solvation (27 atoms): 938 s on 32 vCPUs (AMD EPYC).", "convergence of saddles, with the descents to their ends, by B3LYP-D4 in C-PCM water, in PySCF, 4 runs (27 atoms): 661 to 1,017 s each on 8 vCPUs (AMD EPYC).", "relaxation of the lowest candidates by B3LYP-D4 in C-PCM water, in PySCF, 3 runs (27 atoms): 387 to 479 s each on 8 vCPUs (AMD EPYC, Intel Xeon).", "vibrations by B3LYP-D4 in C-PCM water, in PySCF, 6 runs (14 to 27 atoms): 160 to 1,004 s each on 16 vCPUs (AMD EPYC, Intel Xeon).", "def2-TZVPD single points in PySCF, in four functionals in SMD water, and in ωB97M-V also in C-PCM and a vacuum, 12 runs (3 to 27 atoms): 18 to 1,385 s each on 4 vCPUs (AMD EPYC, Intel Xeon).", "search by a learned potential (OrbMol-v2) plus a model of solvation, 2 runs (13 to 14 atoms): 91 to 310 s each on 16 vCPUs (AMD EPYC).", "relaxation of the lowest candidates by B3LYP-D4 in C-PCM water, in PySCF, 5 runs (3 to 14 atoms): 17 to 159 s each on 4 vCPUs (AMD EPYC).", "vibrations by B3LYP-D4 in C-PCM water, in PySCF, 4 runs (3 to 13 atoms): 7 to 149 s each on 4 vCPUs (AMD EPYC, Intel Xeon).", "search by a learned potential (OrbMol-v2) plus a model of solvation, 3 runs (3 to 9 atoms): 10 to 208 s each on 4 vCPUs (AMD EPYC)."]}